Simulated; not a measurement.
{"formula": "ThV2O6", "space_group": "C2/m", "property": "refractive index and optical absorption", "method": {"name": "r²SCAN+U by independent particles, moved to HSE06's gap, without excitons, local fields, phonons or spin–orbit coupling", "program": "dft", "known_error": "We have no test on magnets, and in our tests on 54 other crystals with direct gaps over 1.2 eV, it missed the refractive index measured below the gap by 3% on average."}, "notes": ["The onsets share the error of HSE06's gap. In our tests on seven magnetic oxides of Ti or V, HSE06's gap was 0.9 to 2.2 eV wider than the measured one.", "Coordinates of k are in the reciprocal axes of the conventional cell.", "The remaining notes are on the crystal's structure and ground state.", "r²SCAN+U can choose the wrong magnetic order, or give one to a crystal that really has none.", "A U can give moments to a compound with one d electron that really has none, as it does the metal SrVO₃, and VO₂, whose ions really pair.", "With a U, an order of the d orbitals can distort a crystal far more than it really does."], "caution": "Some of these results are doubtful; see the notes after them.", "structure": {"cell": {"a": 4.934, "b": 8.974, "c": 4.987, "beta": 91.82}, "sites": [["Th", "2a", 0, 0, 0], ["V", "4h", 0, 0.339, 0.5], ["O", "4i", 0.3687, 0, 0.7174], ["O", "8j", 0.1887, 0.1818, 0.2865]], "relaxed_in": "r²SCAN+U (U = 1 eV on V)", "starting_structure": "a guess, made by putting other elements into another crystal's structure, and relaxing or resizing it with learned potentials"}, "values": {"refractive_index_at_long_wavelengths": 2.23, "electronic_permittivity": 4.99, "refractive_index_at_589_nm": 2.34, "refractive_index_at_589_nm_by_polarisation": {"at 27° from c": 2.17, "along b": 2.26, "at 29° from a": 2.57}, "birefringence_at_long_wavelengths": 0.309, "birefringence_at_589_nm": 0.399, "abbe_number": 11, "onset_of_direct_absorption_at_1_per_μm_eV": 2.89, "onset_above_band_gap_eV": 0.21, "onset_of_direct_absorption_at_10_per_μm_eV": 2.98, "direct_absorption_at_589_nm_per_μm": 0, "efficiency_of_an_ideal_solar_cell_0.5_μm_thick_by_direct_absorption_percent": 5.5}, "ground_state": {"method": "r²SCAN+U", "program": "dft", "energy_above_hull_meV_per_atom": 26, "magnetic_order": "ferromagnetic", "kind_of_order_is_decided_in_this_method": false}, "notes_on_the_results": {"notes": ["Every transition is moved up by 1.55 eV, which makes the least direct gap 2.77 eV, as in HSE06. The band gap in HSE06 is 2.67 eV, and without phonons nothing is absorbed between the two.", "The transition across r²SCAN+U's least direct gap, at the zone-boundary point k = (0, 1, 0.5), is forbidden or nearly so: its Kane energy 2|p|²/m is under 0.01 eV. No transition at that point up to 3.0 eV higher has a mean Kane energy of 1 eV.", "Some polarisation reaches 1 per μm at 2.87 eV, and at 2.98 eV all of them do, a spread of 0.12 eV. The first polarisation lies at 16° from a and the last at 24° from c, 80° apart.", "Up to 10 eV, the mean ε₂, smoothed by 0.1 eV, has peaks of 2.4 at 3.2 eV, 5.7 at 5.9 eV and 7.9 at 7.6 eV.", "Sunlight (AM1.5G) offers 4.3 mA/cm² above the band gap of 2.67 eV, of which a film 500 nm thick on a mirror, with no reflection at its front, absorbs 2.5 by direct transitions. With only the radiative loss of a perfect absorber with that gap, a film's efficiency would be 5.5%. That is as uncertain as the absorption near the edge.", "The shift exceeds the gap that it corrects, so the strength of the absorption near the edge is uncertain. Where that absorption is strong, the index is uncertain too, even at long wavelengths. In a magnet one shift for all transitions is crude, and those within an ion's own shell, which colour many such crystals, are missing.", "The remaining notes are on the crystal's structure and ground state.", "The crystal's relaxation began in space group P-31m with 9 atoms in the primitive cell, and didn't keep that symmetry.", "Learned potentials relaxed some other structures of this formula and put them higher, and DFT didn't calculate them, so one may still be lower.", "The magnetic order is undecided, since the lowest states are too close to rank with confidence."]}, "run_times": {"this_property": ["HSE06 single point with band energies (9 atoms, 80 k-points, bands at 7 k-points, spin-polarised): 47 s on 16 vCPUs (Intel Xeon).", "r²SCAN+U single point with independent-particle optics (9 atoms, 360 k-points, 180-point k-mesh for the optics, 86 bands, k·p interpolation between the k-points, spin-polarised): 34 s on 16 vCPUs (Intel Xeon).", "r²SCAN+U single point with independent-particle optics (9 atoms, 360 k-points, 1 k-point for the optics, 34 empty bands, spin-polarised): 25 s on 16 vCPUs (Intel Xeon).", "Together these used 28 vCPU-minutes."]}}